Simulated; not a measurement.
{"formula": "CuMg(SeO3)2", "space_group": "C2/m", "property": "refractive index and optical absorption", "method": {"name": "r²SCAN by independent particles, moved to HSE06's gap, without excitons, local fields, phonons or spin–orbit coupling", "program": "dft", "known_error": "We have no test on magnets, and in our tests on 54 other crystals with direct gaps over 1.2 eV, it missed the refractive index measured below the gap by 3% on average."}, "notes": ["The onsets share the error of HSE06's gap. In our tests on nine magnetic oxides of copper, HSE06's gap was always wider than the measured one, by 1.4 eV on average.", "The remaining notes are on the crystal's structure and ground state.", "r²SCAN binds monovalent Cu in oxides too weakly against divalent Cu and the metal, by about 0.1 eV for each Cu atom in our test against measurement. So it makes Cu₂O unstable against CuO and Cu, though the real one is stable.", "r²SCAN can choose the wrong magnetic order, or give one to a crystal that really has none."], "caution": "Some of these results are doubtful; see the notes after them.", "structure": {"cell": {"a": 8.3, "b": 5.286, "c": 6.196, "beta": 93.5}, "sites": [["Cu", "2a", 0, 0, 0], ["Mg", "2c", 0, 0, 0.5], ["Se", "4i", 0.3442, 0, 0.7939], ["O", "4i", 0.2435, 0, 0.5587], ["O", "8j", 0.0221, 0.2484, 0.2308]], "relaxed_in": "r²SCAN", "starting_structure": "a calculated one from the Open Quantum Materials Database"}, "values": {"refractive_index_at_long_wavelengths": 1.85, "electronic_permittivity": 3.41, "refractive_index_at_589_nm": 1.89, "refractive_index_at_589_nm_by_polarisation": {"at 43° from c": 1.73, "at 46° from a": 1.92, "along b": 2.0}, "birefringence_at_long_wavelengths": 0.224, "birefringence_at_589_nm": 0.262, "abbe_number": 26, "onset_of_direct_absorption_at_1_per_μm_eV": 3.84, "onset_above_band_gap_eV": 0.02, "onset_of_direct_absorption_at_10_per_μm_eV": 3.84, "direct_absorption_at_589_nm_per_μm": 0, "efficiency_of_an_ideal_solar_cell_0.5_μm_thick_by_direct_absorption_percent": 0.2}, "ground_state": {"method": "r²SCAN", "program": "dft", "energy_above_hull_meV_per_atom": 38, "magnetic_order": "antiferromagnetic"}, "notes_on_the_results": {"notes": ["Every transition is moved up by 2.02 eV, which makes the least direct gap 3.84 eV, as in HSE06. That is also its band gap, to within 0.02 eV.", "The transition across r²SCAN's least direct gap is weak: its Kane energy 2|p|²/m is 0.15 eV, as a mean over polarisations. No transition at that point up to 3.0 eV higher has a mean Kane energy of 1 eV. But absorption is strong just above that gap, so the transition across the least direct gap doesn't describe the edge.", "Some polarisation reaches 1 per μm at 3.84 eV, and at 4.12 eV all of them do, a spread of 0.28 eV. The first polarisation lies along b and the last at 28° from a, 80° apart.", "Up to 11 eV, the mean ε₂, smoothed, has peaks of 0.97 at 5.2 eV, 1.6 at 6.2 eV, 4.0 at 7.6 eV and 3.7 at 9.1 eV.", "The shift exceeds the gap that it corrects, so the strength of the absorption near the edge is uncertain. Where that absorption is strong, the index is uncertain too, even at long wavelengths. In a magnet one shift for all transitions is crude, and those within an ion's own shell, which colour many such crystals, are missing. Local fields, which are strong in a molecule or a molecular ion, would lower the index most along its bonds, and can halve the birefringence.", "The remaining notes are on the crystal's structure and ground state.", "Without a U, the gap in r²SCAN of a compound with moments on an open d shell can be several times too narrow."]}, "run_times": {"this_property": ["HSE06 single point with band energies (20 atoms, 32 k-points, bands at 2 k-points, spin-polarised): 61 s on 16 vCPUs (AMD EPYC).", "r²SCAN single point with independent-particle optics, 2 runs (20 atoms, 144 k-points, spin-polarised): 58 s (1 k-point for the optics, 29 empty bands) and 18 min (59 empty bands) on 16 vCPUs (AMD EPYC).", "Together these used 5.3 vCPU-hours."]}}